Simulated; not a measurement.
{"material": "amorphous SiO₂/largely crystalline HfO₂ with an oxide layer of Bi", "family": "dipole layers between amorphous silica and largely crystalline hafnia", "design": {"dopant": "Bi", "codopant": null, "share": 50}, "added_cations_1e14_per_cm2": {"Bi": 7.26}, "method": "Learned potentials made this structure. NEP89 quenched the two films, and PET-MAD relaxed them, and then, with every mass set to 25 u, melted the middle of the stack at 5000 K, held it at 3200 K for 4.5 ps, cooled it to 1400 K in 9 ps and then to 100 K, and relaxed it. r²SCAN at 500 eV (PAW, Γ point, dipole correction) then relaxed it for up to 12 steps, towards 0.12 eV/Å. Atoms tagged 0 stayed where the potentials put them, and those tagged 2 moved as one body. The undoped stacks' and crystalline oxides' values were calculated beforehand in the DFT code, with the same PAW files. A threshold shift is the vacuum step of a blank, which is the same stack with a layer of HfO₂, less this stack's.", "check_against_measurements": "This method missed its check: for six elements, differences between mean shifts were 0.32 V off, where 0.25 was allowed and predicting no change gives 0.44. That supports a large change's direction, and not its size. The other quantities are unchecked. No measured shift was compared for Bi.", "limits": "There is no silicon channel, gate metal or fixed charge, and the layer was put at the interface by hand. The potentials have no explicit long-range electrostatics. PET-MAD's energies favour large dipoles more than r²SCAN's do, so it probably exaggerates differences between layers. The slab's free faces can set its gap. The melt's height is fixed by an assumed volume for each oxide, which the added thickness mostly repeats.", "note": "This is one small glass. Its step scatters from glass to glass by 0.6 to 1.2 V, depending on the layer, so only the mean of many is a prediction. A state's shares are as the DFT code divides it among the atoms, and another division would give other shares.", "zero_of_the_shifts": "The blank only adds HfO₂ to HfO₂, which should shift nothing, yet its vacuum step lies 0.26 ± 0.05 V from that of the stack with no layer, for an unknown cause. So the zero of these shifts is unsure by about that much, and those from the blank were mostly more negative than the measured ones.", "threshold_shift_of_all_cells_V": {"mean": -0.673, "standard_error": 0.064, "cells": 128, "mean_from_the_stack_with_no_layer": -0.408}, "r2SCAN": {"vacuum_step_hafnia_less_silica_eV": -1.277, "slab_gap_eV": 3.656, "highest_filled_state_shares": {"O": 0.78, "Si": 0.0, "Hf": 0.03, "Bi": 0.19}, "lowest_empty_state_shares": {"O": 0.43, "Si": 0.01, "Hf": 0.07, "Bi": 0.5}, "threshold_shift_V": -0.419, "largest_force_left_eV_per_angstrom": 0.121, "dopants": {"Bi": {"effective_coordination_number": 3.81, "oxygen_bond_angstrom": 2.206, "share_of_its_oxygens_on_Si": 0.46, "share_of_its_oxygens_on_Hf": 0.54}}, "Si_O_Si_bridges": 41, "oxygens_on_one_Si": 14, "O_O_bonds": 0}, "structure_from_the_learned_potentials": {"cell_angstrom": [10.5, 10.5, 30.0], "elements": "O O O O O Si Si O O O O O O O Si O O Si O O O Si Si Si Si O O Si O O O Si O Si O O O O O O O Si O O O Si O Si O O Si Si O O Si O Si O O Si Si O O O Si O Si O O Si O Si O O O O Hf Hf O Hf Hf O O O O O O O O Hf O O Hf Hf O Hf O Hf Hf O O O Hf O Hf Hf O Hf O Hf O O O O Hf O Hf Hf O Hf O Hf O Hf O O O O O O O O O O O O O O O Hf Hf Hf O O O Bi O Bi Bi O Bi O Bi O O O O O Bi Bi O O Bi O", "tags": "00010000110000011110000101110100111110010010011010111110110100111001111021121221221111122221212221111121122211212212122211121112221211222121211211111111111111111111", "positions_angstrom": [[8.595, 2.858, 5.399], [7.49, 2.323, 7.709], [4.572, 2.184, 7.994], [6.237, 5.206, 14.455], [8.938, 7.068, 8.65], [7.246, 3.088, 6.3], [4.482, 1.883, 6.404], [7.182, 4.684, 6.583], [6.924, 4.001, 12.156], [5.004, 0.055, 9.531], [0.291, 10.341, 8.063], [3.583, 8.041, 5.947], [9.866, 8.601, 6.357], [5.073, 6.066, 6.511], [10.054, 2.414, 6.001], [9.39, 6.826, 11.254], [4.507, 5.279, 12.479], [4.623, 1.645, 9.522], [3.148, 1.827, 10.14], [5.875, 2.416, 5.72], [7.478, 7.368, 6.549], [3.532, 6.531, 6.551], [8.811, 2.454, 8.631], [6.237, 7.258, 9.953], [6.568, 6.095, 7.086], [8.287, 3.363, 9.917], [2.905, 9.39, 10.763], [5.77, 5.161, 16.057], [2.935, 6.519, 8.072], [3.002, 4.857, 10.363], [10.207, 0.818, 5.663], [3.209, 9.513, 6.535], [4.525, 6.184, 16.257], [10.079, 9.689, 14.262], [2.564, 3.596, 12.735], [3.031, 2.197, 15.075], [9.136, 1.137, 9.59], [2.65, 5.409, 5.737], [6.499, 6.269, 8.707], [5.776, 2.49, 10.296], [4.184, 0.282, 6.159], [2.167, 3.931, 6.278], [0.881, 6.225, 9.494], [8.343, 9.506, 8.176], [10.048, 2.59, 7.611], [10.109, 7.236, 9.816], [5.001, 2.965, 13.556], [9.527, 10.202, 9.073], [6.601, 6.356, 11.274], [0.786, 3.398, 5.575], [5.708, 4.406, 13.127], [3.428, 2.433, 13.532], [10.177, 8.936, 9.994], [4.796, 7.93, 9.755], [2.975, 5.026, 12.004], [2.064, 4.099, 7.913], [3.961, 9.304, 9.55], [3.253, 0.987, 12.829], [1.741, 9.798, 5.939], [7.879, 7.361, 11.658], [8.673, 8.107, 7.381], [3.147, 9.31, 8.137], [2.031, 6.226, 12.48], [6.309, 10.441, 13.732], [7.627, 0.831, 13.369], [3.262, 2.797, 5.874], [2.335, 5.307, 8.984], [7.346, 8.398, 10.453], [7.617, 1.552, 11.921], [7.171, 2.85, 11.038], [2.017, 9.619, 17.295], [0.245, 10.005, 6.473], [3.983, 2.712, 24.534], [2.171, 1.222, 19.405], [5.21, 6.318, 20.92], [1.541, 2.711, 24.595], [8.979, 1.02, 20.447], [2.691, 4.46, 24.169], [9.191, 7.96, 22.58], [1.261, 9.73, 19.198], [0.102, 6.21, 23.07], [9.232, 9.715, 24.531], [1.954, 6.091, 17.422], [7.836, 6.03, 20.378], [5.21, 4.685, 18.912], [10.468, 7.952, 18.94], [7.24, 8.491, 15.966], [9.231, 2.715, 24.533], [6.79, 2.712, 24.588], [2.69, 0.96, 24.168], [6.47, 0.963, 22.77], [7.864, 7.721, 18.576], [7.937, 4.462, 24.162], [4.0, 4.541, 20.441], [1.541, 9.709, 24.593], [0.104, 2.712, 23.064], [9.193, 0.969, 22.577], [0.942, 2.758, 19.017], [3.965, 0.829, 20.387], [9.878, 8.16, 14.807], [4.901, 0.778, 18.665], [0.582, 5.557, 14.938], [2.69, 7.959, 24.17], [4.448, 9.284, 16.119], [1.231, 6.154, 19.355], [5.352, 6.213, 23.06], [6.466, 4.463, 22.771], [7.937, 7.961, 24.162], [10.096, 1.016, 18.685], [1.071, 7.19, 13.964], [3.943, 0.963, 22.583], [10.341, 6.277, 20.952], [6.79, 6.213, 24.586], [3.983, 9.715, 24.54], [9.028, 7.989, 20.316], [3.942, 7.966, 22.584], [3.829, 7.989, 20.501], [7.94, 0.963, 24.16], [1.219, 0.961, 22.779], [0.106, 9.71, 23.064], [10.459, 2.689, 20.905], [8.995, 4.393, 20.52], [7.77, 7.804, 13.171], [5.353, 2.712, 23.062], [4.908, 7.734, 18.669], [2.427, 7.929, 18.978], [5.508, 3.618, 16.398], [1.217, 4.463, 22.783], [1.543, 6.21, 24.601], [3.986, 6.213, 24.537], [10.338, 9.742, 20.856], [6.791, 9.713, 24.588], [7.399, 0.976, 17.208], [5.134, 9.646, 20.91], [9.188, 4.468, 22.578], [3.939, 4.466, 22.58], [9.232, 6.212, 24.542], [7.964, 2.715, 20.202], [1.218, 7.957, 22.782], [3.351, 7.71, 17.079], [5.352, 9.713, 23.065], [6.308, 6.275, 19.054], [2.315, 4.143, 19.409], [6.468, 7.963, 22.772], [0.894, 3.001, 17.022], [2.577, 10.229, 15.347], [10.233, 4.587, 18.967], [9.299, 1.758, 16.498], [2.07, 4.47, 15.998], [7.895, 9.872, 20.092], [6.41, 9.82, 18.353], [2.688, 6.224, 20.741], [5.771, 1.642, 15.84], [7.692, 1.904, 14.629], [4.685, 2.685, 20.94], [10.34, 0.175, 15.554], [8.957, 10.4, 13.349], [2.43, 7.832, 15.192], [1.891, 0.593, 11.285], [6.004, 8.391, 14.29], [0.95, 9.415, 13.414], [2.625, 9.668, 20.67], [8.695, 7.162, 16.622], [6.982, 5.727, 17.025]]}, "structure_after_r2SCAN": {"cell_angstrom": [10.5, 10.5, 30.0], "elements": "O O O O O Si Si O O O O O O O Si O O Si O O O Si Si Si Si O O Si O O O Si O Si O O O O O O O Si O O O Si O Si O O Si Si O O Si O Si O O Si Si O O O Si O Si O O Si O Si O O O O Hf Hf O Hf Hf O O O O O O O O Hf O O Hf Hf O Hf O Hf Hf O O O Hf O Hf Hf O Hf O Hf O O O O Hf O Hf Hf O Hf O Hf O Hf O O O O O O O O O O O O O O O Hf Hf Hf O O O Bi O Bi Bi O Bi O Bi O O O O O Bi Bi O O Bi O", "tags": "00010000110000011110000101110100111110010010011010111110110100111001111021121221221111122221212221111121122211212212122211121112221211222121211211111111111111111111", "positions_angstrom": [[8.595, 2.858, 5.399], [7.49, 2.323, 7.709], [4.572, 2.184, 7.994], [6.374, 5.204, 14.332], [8.938, 7.068, 8.65], [7.246, 3.088, 6.3], [4.482, 1.883, 6.404], [7.182, 4.684, 6.583], [7.029, 4.072, 12.052], [5.008, 0.086, 9.548], [0.291, 10.341, 8.063], [3.583, 8.041, 5.947], [9.866, 8.601, 6.357], [5.073, 6.066, 6.511], [10.054, 2.414, 6.001], [9.425, 6.822, 11.241], [4.563, 5.292, 12.427], [4.626, 1.676, 9.519], [3.149, 1.862, 10.122], [5.875, 2.416, 5.72], [7.478, 7.368, 6.549], [3.532, 6.531, 6.551], [8.811, 2.454, 8.631], [6.273, 7.282, 9.952], [6.568, 6.095, 7.086], [8.328, 3.408, 9.871], [2.915, 9.394, 10.749], [5.871, 5.258, 15.904], [2.935, 6.519, 8.072], [3.025, 4.836, 10.342], [10.207, 0.818, 5.663], [3.209, 9.513, 6.535], [4.724, 6.401, 16.009], [10.152, 9.852, 14.022], [2.648, 3.588, 12.756], [3.345, 2.104, 15.024], [9.131, 1.137, 9.582], [2.65, 5.409, 5.737], [6.499, 6.269, 8.707], [5.769, 2.575, 10.245], [4.184, 0.282, 6.159], [2.167, 3.931, 6.278], [0.892, 6.22, 9.486], [8.343, 9.506, 8.176], [10.048, 2.59, 7.611], [10.122, 7.236, 9.802], [5.135, 2.964, 13.378], [9.527, 10.202, 9.073], [6.623, 6.402, 11.289], [0.786, 3.398, 5.575], [5.804, 4.43, 13.022], [3.601, 2.417, 13.444], [10.19, 8.934, 9.98], [4.837, 7.963, 9.742], [3.037, 5.005, 11.976], [2.064, 4.099, 7.913], [3.979, 9.323, 9.542], [3.28, 0.998, 12.739], [1.741, 9.798, 5.939], [7.924, 7.378, 11.662], [8.673, 8.107, 7.381], [3.147, 9.31, 8.137], [2.078, 6.193, 12.44], [6.329, 10.554, 13.673], [7.645, 0.9, 13.261], [3.262, 2.797, 5.874], [2.335, 5.307, 8.984], [7.391, 8.416, 10.452], [7.596, 1.58, 11.798], [7.186, 2.898, 10.961], [2.192, 9.77, 17.044], [0.245, 10.005, 6.473], [4.289, 2.871, 24.254], [2.523, 1.425, 19.095], [5.485, 6.488, 20.656], [1.847, 2.87, 24.315], [9.304, 1.167, 20.184], [2.996, 4.619, 23.889], [9.497, 8.119, 22.3], [1.509, 9.945, 18.949], [0.408, 6.369, 22.79], [9.537, 9.874, 24.25], [2.198, 6.206, 17.161], [8.118, 6.137, 20.092], [5.438, 4.824, 18.681], [10.7, 8.09, 18.664], [7.316, 8.608, 15.856], [9.537, 2.874, 24.253], [7.095, 2.872, 24.307], [2.996, 1.119, 23.888], [6.776, 1.122, 22.489], [8.072, 7.888, 18.351], [8.242, 4.621, 23.882], [4.23, 4.69, 20.188], [1.847, 9.868, 24.313], [0.41, 2.871, 22.784], [9.499, 1.128, 22.297], [1.203, 2.894, 18.688], [4.279, 1.025, 20.064], [10.039, 8.416, 14.789], [5.194, 1.08, 18.256], [0.528, 5.787, 14.854], [2.996, 8.118, 23.89], [4.55, 9.45, 15.857], [1.488, 6.291, 19.104], [5.658, 6.372, 22.78], [6.772, 4.622, 22.49], [8.243, 8.12, 23.882], [10.487, 1.095, 18.523], [1.122, 7.335, 13.783], [4.249, 1.122, 22.303], [10.626, 6.419, 20.685], [7.096, 6.372, 24.306], [4.289, 9.874, 24.26], [9.323, 8.114, 20.068], [4.248, 8.125, 22.303], [4.078, 8.153, 20.219], [8.246, 1.122, 23.88], [1.524, 1.12, 22.499], [0.412, 9.869, 22.784], [10.749, 2.851, 20.631], [9.279, 4.508, 20.241], [7.885, 7.807, 13.18], [5.658, 2.871, 22.781], [5.144, 7.87, 18.399], [2.65, 8.078, 18.734], [5.389, 3.776, 16.28], [1.522, 4.622, 22.503], [1.849, 6.369, 24.321], [4.292, 6.372, 24.257], [10.654, 9.859, 20.623], [7.097, 9.872, 24.308], [7.719, 1.069, 17.075], [5.448, 9.837, 20.541], [9.494, 4.627, 22.298], [4.245, 4.625, 22.3], [9.537, 6.371, 24.262], [8.264, 2.837, 19.89], [1.524, 8.116, 22.501], [3.521, 7.862, 16.836], [5.658, 9.872, 22.784], [6.542, 6.404, 18.822], [2.544, 4.291, 19.189], [6.774, 8.122, 22.491], [1.145, 3.2, 16.725], [2.652, 10.349, 15.067], [10.494, 4.733, 18.685], [9.31, 2.004, 16.053], [2.161, 4.695, 15.668], [8.223, 9.994, 19.871], [6.758, 9.87, 18.19], [2.958, 6.391, 20.482], [5.653, 1.717, 16.125], [7.88, 2.002, 14.45], [4.989, 2.843, 20.664], [10.53, 0.508, 15.123], [8.932, 10.404, 13.149], [2.539, 7.893, 14.952], [1.875, 0.6, 11.215], [6.036, 8.517, 14.194], [0.935, 9.449, 13.085], [2.942, 9.873, 20.372], [8.838, 7.26, 16.346], [7.135, 5.768, 16.833]]}, "run_times": ["melt and quench of 2 cells with the learned potential PET-MAD, 64 runs (164 atoms): 2,056 to 6,137 s each on 4 vCPUs (AMD EPYC, Intel Xeon).", "r²SCAN relaxation, 128 runs (164 atoms): 102 to 1,683 s each on 16 vCPUs (AMD EPYC, Intel Xeon).", "HSE06 single point, 4 runs (164 atoms): 392 to 1,036 s each on 16 vCPUs (AMD EPYC, Intel Xeon)."]}